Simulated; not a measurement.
{"formula": "RbTcO4", "space_group": "I4_1/a", "property": "orbital make-up of the electronic states", "method": {"name": "r²SCAN, with Löwdin's projections of the states", "program": "our DFT code", "known_error": "In our tests on 61 crystals, our DFT code and VASP agreed within 0.05 eV on a centre and 1 point on a share nine times in ten, but another choice of orbitals often changes a share by 10 to 60% of itself, and typically moves a centre by 0.1 eV, or by 0.3 for an early metal's d and 0.7 for a metal's p."}, "notes": ["Our DFT code projects the states on free atoms' orbitals, made orthogonal by Löwdin's method, and our own script averages over energy, so counts and shares are approximate.", "A shell's centre is the mean energy of the middle 80% of its filled states, over all its element's atoms, and its marks are the means around their 10% and 90% points. Its count includes its share of the bonds, so a formally empty shell has one too.", "What a shell has below the lowest energy that is counted, as in the 2s bands of N, O and F, is left out, so its count can be short.", "Energies are from the valence-band top, and states are counted down to −12 eV, or −17 for Rb 4p. A shell may have gaps between its marks, so its centre is a mean and needn't be a level. Weight in a distant band can pull a mark far out, and the centre too.", "The shares of the highest filled and the lowest empty state are means over any states that are degenerate with them. Those within 0.3 eV can differ, since a flatter band nearby can outweigh that state.", "The rest of the states lies in shells that aren't named, such as most elements' outer s, or in no orbital, as between the atoms. Most metals' empty p shells aren't projected on, so their neighbours' counts and shares take in part of that weight.", "These states are calculated without spin–orbit coupling, which would split Rb 4p.", "The remaining notes are on the crystal's structure and ground state.", "The gap in r²SCAN is typically 20 to 30% too narrow, by our tests."], "values": {"filled_shells": {"Rb 4p": {"electrons_per_atom": 6.0, "centre_eV": -7.44, "lower_mark_eV": -7.5, "upper_mark_eV": -7.2}, "Tc 4d": {"electrons_per_atom": 4.2, "centre_eV": -3.86, "lower_mark_eV": -4.2, "upper_mark_eV": -3.6}, "O 2p": {"electrons_per_atom": 4.7, "centre_eV": -1.49, "lower_mark_eV": -4.0, "upper_mark_eV": -0.1}}, "shares_within_0.3_eV_of_the_valence_band_top_percent": {"O 2p": 98, "the rest": 1}, "shares_within_0.3_eV_of_the_conduction_band_bottom_percent": {"Tc 4d": 48, "O 2p": 47, "the rest": 5}, "shares_of_the_highest_filled_state_percent": {"O 2p": 99, "the rest": 1}, "shares_of_the_lowest_empty_state_percent": {"Tc 4d": 48, "O 2p": 42, "the rest": 10}}, "structure": {"origin_choice": 2, "cell": {"a": 5.842, "c": 13.137}, "sites": [["Rb", "4a", 0, 0.25, 0.125], ["Tc", "4b", 0, 0.25, 0.625], ["O", "16f", 0.1115, 0.0365, 0.6996]], "relaxed_in": "r²SCAN", "starting_structure": "a calculated one from the Materials Project"}, "ground_state": {"method": "r²SCAN", "program": "our DFT code", "energy_above_hull_meV_per_atom": 0, "magnetic_order": "none"}, "notes_on_the_results": {"notes": ["The highest energy at which Rb 4p holds most of the states is −7.33 eV, and the next band begins 2.95 eV above that.", "The remaining notes are on the crystal's structure and ground state.", "An estimate puts this formula's other structure higher. It rests on a stored DFT result in our DFT code's r²SCAN+rVV10, shifted by a fit to the scale of our DFT code's r²SCAN. Only the shift depends on a structure that a learned potential relaxed."]}, "run_times": {"this_property": ["Our DFT code, r²SCAN single point with density of states (12 atoms, 5×5×5 k-mesh, 11×11×11 k-mesh for the density of states): 21 s on 16 vCPUs (Intel Xeon)."]}}